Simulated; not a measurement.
{"formula": "Cu4Au3Ga2", "space_group": "C2/m", "property": "relaxed structure and formation energy", "method": {"name": "r²SCAN", "program": "dft", "known_error": "On alloys and other crystals with few anions or none in our tests, it missed measured formation enthalpies by 0.05 eV per atom and volumes by 1.5% on average. Its competing phases and elements may have used any of our builds. Put on one zero, their energies agreed within 0.13 meV per atom in nine of ten, but about one magnetic run in fifty ended in another state."}, "notes": ["A learned potential took the relaxation's first steps, and DFT finished it. No distortion of lower symmetry was looked for, except any that an order of spins or orbitals brings, so the crystal may be unstable against one.", "The values with spin–orbit coupling rest on a further run, with no atom moved. All the others leave it out.", "The hull is built from a list of measured and predicted phases of these elements, in the same method. Most of those were relaxed by a learned potential and then loosely by DFT, which in a few left the potential's cell as it was.", "In our tests the cohesive energies of 22 transition metals missed by 0.4 eV per atom on average, and a compound carries its elements' errors in proportion.", "The states at the Fermi level are averaged over about 0.1 eV.", "A label such as Cu1 counts that element's sites, in the structure's order.", "The formation energy is relative to fcc Cu, fcc Au and α-Ga.", "Our list of phases has no other structure of this formula, so none was compared."], "structure": {"cell": {"a": 11.646, "b": 3.61, "c": 6.598, "beta": 110.27}, "sites": [["Cu", "4i", 0.108, 0, 0.6895], ["Cu", "4i", 0.3291, 0, 0.007], ["Au", "2a", 0, 0, 0], ["Au", "4i", 0.4224, 0, 0.6338], ["Ga", "4i", 0.2289, 0, 0.2883]], "relaxed_in": "r²SCAN", "before_relaxation": {"source": "a calculated one from the Alexandria database", "space_group": "C2/m", "cell": {"a": 12.076, "b": 3.541, "c": 6.743, "beta": 110.26}, "sites": [["Cu", "4i", 0.1079, 0, 0.6922], ["Cu", "4i", 0.329, 0, 0.0068], ["Au", "2a", 0, 0, 0], ["Au", "4i", 0.4232, 0, 0.6327], ["Ga", "4i", 0.2299, 0, 0.2907]]}}, "values": {"formation_energy_eV_per_atom": -0.08, "energy_above_hull_meV_per_atom": 39, "cohesive_energy_eV_per_atom": 3.58, "band_gap_eV": 0.0, "states_at_fermi_level_per_eV_per_atom": 0.26, "unenhanced_sommerfeld_coefficient_mJ_per_K2_per_mol_of_atoms": 0.62, "density_g_per_cm3": 12.56, "volume_Å3_per_atom": 14.46, "magnetic_order": "none", "formation_energy_with_spin_orbit_eV_per_atom": -0.088, "band_gap_with_spin_orbit_eV": 0.0, "states_at_fermi_level_with_spin_orbit_per_eV_per_atom": 0.27, "dimensions_of_bonding": 3, "is_polar": false, "nearest_neighbours_Å": {"Cu–Ga": 2.51, "Au–Ga": 2.59}, "neighbours": {"Cu1": "2 Ga at 2.59 Å, 4 Cu (2 at 2.61, 1 at 2.70 and 1 at 2.87 Å) and 5 Au (2 at 2.72, 2 at 2.74 and 1 at 2.75 Å)", "Cu2": "3 Ga (1 at 2.51 and 2 at 2.57 Å), 5 Cu (2 at 2.56, 2 at 2.61 and 1 at 2.70 Å) and 4 Au (2 at 2.70, 1 at 3.02 and 1 at 3.04 Å) [cuboctahedron]", "Au1": "2 Ga at 2.69 Å, 6 Cu (4 at 2.70 and 2 at 2.75 Å) and 4 Au at 2.90 Å [cuboctahedron]", "Au2": "3 Ga (1 at 2.59 and 2 at 2.69 Å), 6 Cu at 2.72 to 3.04 Å and 3 Au (2 at 2.90 and 1 at 2.93 Å) [distorted cuboctahedron]", "Ga": "5 Cu (1 at 2.51, 2 at 2.57 and 2 at 2.59 Å), 4 Au (1 at 2.59 and 3 at 2.69 Å) and 2 Ga at 3.22 Å"}, "lowest_mixture_of_other_formulas": [{"formula": "Cu3Au", "space_group": "Pm-3m", "share_of_atoms": 0.518, "formation_energy_eV_per_atom": -0.041, "structure_is_from": "the Materials Project"}, {"formula": "AuGa", "space_group": "Pnma", "share_of_atoms": 0.407, "formation_energy_eV_per_atom": -0.219, "structure_is_from": "the Materials Project"}, {"formula": "Cu3Ga", "space_group": "P6_3/mmc", "share_of_atoms": 0.074, "formation_energy_eV_per_atom": -0.105, "structure_is_from": "the Materials Project"}], "energy_above_that_mixture_meV_per_atom": 39}, "notes_on_the_results": {"notes": ["No lower state came from starting with parallel spins."]}, "run_times": {"relaxation_and_ground_state": ["The learned potential PET-MAD, first guess at the structure, which DFT may not use (9 atoms): 13 s on 4 vCPUs (AMD EPYC).", "r²SCAN single point, 2 runs (9 atoms): 12 s (270 k-points, light settings) and 14 s (80 k-points, spin-polarised) on 4 vCPUs (AMD EPYC).", "r²SCAN single point, 3 runs (9 atoms): from 8 s (270 k-points, spin-polarised, light settings) to 16 s (800 k-points) on 16 vCPUs, summing to 37 s.", "r²SCAN relaxation, 2 runs (9 atoms, 6 steps): 15 s (300 k-points) and 22 s (800 k-points) on 16 vCPUs (AMD EPYC).", "r²SCAN single point with band energies (9 atoms, 392 k-points, bands at 465 k-points): 20 s on 16 vCPUs (AMD EPYC).", "r²SCAN single point with density of states (9 atoms, 196 k-points, 1,568-point k-mesh for the density of states): 11 s on 16 vCPUs (AMD EPYC).", "r²SCAN+SOC single point with density of states (9 atoms, 196 k-points, 1,568-point k-mesh for the density of states): 55 s on 16 vCPUs (AMD EPYC).", "Together these used 45 vCPU-minutes."]}}